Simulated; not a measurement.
{"material": "amorphous SiO₂/largely crystalline HfO₂ with an oxide layer of 50% Ga and 50% Sr", "family": "dipole layers between amorphous silica and largely crystalline hafnia", "design": {"dopant": "Sr", "codopant": "Ga", "share": 50}, "added_cations_1e14_per_cm2": {"Ga": 3.63, "Sr": 3.63}, "method": "Learned potentials made this structure. NEP89 quenched the two films, and PET-MAD relaxed them, and then, with every mass set to 25 u, melted the middle of the stack at 5000 K, held it at 3200 K for 4.5 ps, cooled it to 1400 K in 9 ps and then to 100 K, and relaxed it. r²SCAN at 500 eV (PAW, Γ point, dipole correction) then relaxed it for up to 12 steps, towards 0.12 eV/Å. Atoms tagged 0 stayed where the potentials put them, and those tagged 2 moved as one body. The undoped stacks' and crystalline oxides' values were calculated beforehand in the DFT code, with the same PAW files. A threshold shift is the vacuum step of a blank, which is the same stack with a layer of HfO₂, less this stack's.", "check_against_measurements": "This method missed its check: for six elements, differences between mean shifts were 0.32 V off, where 0.25 was allowed and predicting no change gives 0.44. That supports a large change's direction, and not its size. The other quantities are unchecked. No measured shift was compared for Ga. Measured with Sr alone, in other stacks: the most negative of five caps of unknown dose (Kirsch et al., Applied Physics Letters, 2008), whose shifts were 0.25 to 0.6 V in size (Sivasubramani et al., VLSI Symposium 2007).", "limits": "There is no silicon channel, gate metal or fixed charge, and the layer was put at the interface by hand. The potentials have no explicit long-range electrostatics. PET-MAD's energies favour large dipoles more than r²SCAN's do, so it probably exaggerates differences between layers. The slab's free faces can set its gap. The melt's height is fixed by an assumed volume for each oxide, which the added thickness mostly repeats.", "note": "This is one small glass. Its step scatters from glass to glass by 0.6 to 1.2 V, depending on the layer, so only the mean of many is a prediction. A state's shares are as the DFT code divides it among the atoms, and another division would give other shares.", "zero_of_the_shifts": "The blank only adds HfO₂ to HfO₂, which should shift nothing, yet its vacuum step lies 0.26 ± 0.05 V from that of the stack with no layer, for an unknown cause. So the zero of these shifts is unsure by about that much, and those from the blank were mostly more negative than the measured ones.", "threshold_shift_of_all_cells_V": {"mean": -0.615, "standard_error": 0.08, "cells": 128, "mean_from_the_stack_with_no_layer": -0.35}, "r2SCAN": {"vacuum_step_hafnia_less_silica_eV": -0.814, "slab_gap_eV": 3.857, "highest_filled_state_shares": {"Si": 0.0, "O": 0.94, "Hf": 0.06, "Sr": 0.01, "Ga": 0.0}, "lowest_empty_state_shares": {"Si": 0.05, "O": 0.6, "Hf": 0.12, "Sr": 0.11, "Ga": 0.13}, "threshold_shift_V": -0.787, "largest_force_left_eV_per_angstrom": 0.115, "dopants": {"Ga": {"effective_coordination_number": 4.01, "oxygen_bond_angstrom": 1.875, "share_of_its_oxygens_on_Si": 0.5, "share_of_its_oxygens_on_Hf": 0.36}, "Sr": {"effective_coordination_number": 4.61, "oxygen_bond_angstrom": 2.504, "share_of_its_oxygens_on_Si": 0.28, "share_of_its_oxygens_on_Hf": 0.56}}, "Si_O_Si_bridges": 44, "oxygens_on_one_Si": 8, "O_O_bonds": 0}, "structure_from_the_learned_potentials": {"cell_angstrom": [10.5, 10.5, 29.0], "elements": "Si Si Si Si O Si O O O O O O O O Si O Si O O O O Si Si O Si O Si Si O Si O Si O O Si O O Si Si O Si O O O Si O Si O O O O O O O O Si O O O Si O O O O O O Si O O O Si O O O O Hf Hf Hf O O Hf O Hf O Hf O O Hf O O Hf Hf O O Hf Hf O O Hf Hf O O O O Hf O O Hf O Hf O O Hf O O O O O O O Hf O O O O Hf Hf O O O O O Hf Hf O O O O O O O O Hf Hf Sr Sr Sr Sr O O O O Ga O O O Ga Ga O O Ga O", "tags": "101101010100101010011001100100000010100100011100110111110010110101011110122222222111122111122121111111221112212121212212111211212211122212122222111111111111111111", "positions_angstrom": [[3.601, 0.052, 11.801], [0.029, 0.477, 6.313], [7.785, 1.872, 13.386], [1.401, 1.123, 9.995], [0.359, 4.674, 5.673], [6.858, 2.589, 10.689], [9.82, 3.483, 7.695], [6.959, 1.051, 10.322], [0.684, 6.24, 7.883], [4.496, 0.788, 12.94], [0.181, 1.954, 5.661], [3.672, 9.9, 7.965], [7.356, 6.935, 11.899], [10.15, 7.222, 5.684], [4.397, 3.963, 9.577], [7.643, 7.976, 5.762], [10.306, 6.111, 9.288], [6.54, 6.491, 7.56], [8.519, 3.264, 5.393], [4.411, 10.215, 10.426], [9.496, 5.691, 12.625], [5.299, 6.483, 8.572], [2.772, 0.63, 7.363], [0.614, 5.021, 10.144], [7.714, 10.383, 11.148], [7.267, 3.893, 7.615], [9.726, 9.904, 8.833], [1.427, 3.859, 10.88], [4.418, 3.445, 8.064], [9.18, 8.419, 6.189], [9.658, 9.838, 5.513], [4.358, 3.107, 6.494], [4.987, 6.878, 5.482], [2.139, 1.494, 8.591], [9.023, 7.134, 11.852], [1.559, 10.446, 6.521], [2.931, 8.137, 10.055], [0.732, 6.16, 6.253], [6.57, 6.749, 5.972], [5.288, 8.044, 9.068], [3.713, 6.039, 6.144], [9.44, 8.628, 7.808], [3.912, 6.239, 7.748], [5.314, 3.007, 10.502], [4.064, 9.076, 9.322], [2.164, 6.648, 12.136], [8.556, 4.02, 8.57], [9.779, 0.637, 7.757], [9.348, 8.437, 12.659], [6.96, 2.792, 12.306], [2.232, 6.563, 5.751], [8.344, 0.612, 12.502], [5.23, 5.364, 9.719], [6.579, 9.351, 11.562], [8.08, 3.347, 9.963], [6.166, 7.982, 12.302], [7.074, 5.351, 5.322], [8.817, 5.601, 8.893], [8.723, 5.77, 15.444], [9.993, 3.36, 6.084], [9.868, 7.219, 10.412], [0.642, 2.49, 10.425], [3.708, 4.437, 5.796], [0.586, 10.239, 9.709], [3.584, 1.677, 6.405], [0.869, 6.461, 14.724], [7.146, 3.866, 5.99], [2.965, 3.928, 10.294], [2.374, 0.965, 11.29], [8.646, 9.774, 10.002], [3.154, 7.763, 11.654], [5.812, 2.971, 5.76], [0.502, 2.265, 18.619], [0.787, 6.602, 23.625], [7.79, 6.602, 23.618], [4.29, 10.483, 22.148], [6.039, 2.648, 23.248], [7.79, 10.485, 22.15], [6.039, 4.118, 21.856], [9.542, 6.647, 21.663], [9.539, 2.647, 23.255], [6.497, 4.944, 14.022], [4.286, 9.905, 17.985], [5.628, 8.416, 18.489], [0.891, 9.324, 17.837], [6.041, 6.646, 21.663], [9.54, 4.119, 21.864], [4.342, 4.364, 17.914], [5.938, 8.552, 13.859], [4.325, 5.821, 19.876], [7.578, 9.504, 18.151], [7.79, 5.233, 22.145], [7.786, 3.795, 23.676], [2.577, 5.561, 17.904], [0.79, 5.235, 22.151], [7.688, 4.011, 18.371], [6.079, 5.612, 17.84], [4.716, 0.139, 15.947], [1.048, 4.139, 18.297], [2.398, 1.368, 19.533], [7.906, 10.479, 20.056], [5.796, 3.068, 18.4], [2.536, 1.399, 21.666], [2.538, 9.371, 21.864], [9.453, 1.154, 19.633], [2.929, 3.203, 18.856], [4.042, 0.196, 19.846], [0.788, 10.485, 22.151], [6.041, 1.395, 21.665], [6.184, 6.774, 19.543], [2.536, 6.65, 21.667], [6.692, 1.318, 14.512], [4.29, 5.234, 22.147], [9.554, 5.016, 18.158], [4.291, 6.6, 23.621], [2.444, 0.352, 17.816], [9.538, 9.37, 21.859], [4.29, 3.793, 23.674], [4.591, 3.412, 16.141], [6.04, 9.368, 21.859], [6.007, 1.952, 16.609], [8.4, 2.787, 19.599], [7.719, 5.444, 19.996], [0.789, 1.353, 23.626], [0.887, 5.398, 19.971], [9.674, 6.697, 19.383], [2.539, 2.647, 23.251], [10.454, 7.346, 17.365], [7.788, 9.044, 23.676], [0.786, 9.045, 23.676], [0.812, 0.168, 20.036], [8.017, 7.81, 19.214], [2.439, 6.846, 19.492], [2.538, 7.898, 23.252], [4.29, 9.042, 23.675], [0.79, 3.795, 23.678], [0.713, 7.962, 19.675], [7.79, 1.352, 23.625], [2.871, 8.37, 18.23], [4.289, 1.351, 23.62], [2.54, 4.12, 21.862], [9.539, 1.398, 21.669], [6.04, 7.896, 23.248], [9.538, 7.896, 23.249], [6.555, 6.84, 15.674], [10.185, 1.797, 16.09], [4.735, 3.54, 13.395], [9.774, 8.444, 14.929], [4.742, 7.328, 11.864], [7.734, 8.817, 16.348], [1.481, 4.041, 12.49], [0.663, 9.948, 16.045], [0.928, 5.709, 13.101], [8.864, 2.882, 14.033], [3.027, 9.183, 12.468], [0.677, 4.069, 16.368], [5.389, 10.306, 14.284], [8.296, 4.762, 13.947], [9.498, 10.375, 18.009], [7.834, 2.734, 16.755], [10.426, 5.791, 16.157], [6.156, 0.446, 17.92]]}, "structure_after_r2SCAN": {"cell_angstrom": [10.5, 10.5, 29.0], "elements": "Si Si Si Si O Si O O O O O O O O Si O Si O O O O Si Si O Si O Si Si O Si O Si O O Si O O Si Si O Si O O O Si O Si O O O O O O O O Si O O O Si O O O O O O Si O O O Si O O O O Hf Hf Hf O O Hf O Hf O Hf O O Hf O O Hf Hf O O Hf Hf O O Hf Hf O O O O Hf O O Hf O Hf O O Hf O O O O O O O Hf O O O O Hf Hf O O O O O Hf Hf O O O O O O O O Hf Hf Sr Sr Sr Sr O O O O Ga O O O Ga Ga O O Ga O", "tags": "101101010100101010011001100100000010100100011100110111110010110101011110122222222111122111122121111111221112212121212212111211212211122212122222111111111111111111", "positions_angstrom": [[3.71, 0.021, 11.808], [0.029, 0.477, 6.313], [8.077, 1.867, 13.237], [1.438, 1.063, 10.006], [0.359, 4.674, 5.673], [6.882, 2.585, 10.68], [9.82, 3.483, 7.695], [6.964, 1.053, 10.264], [0.684, 6.24, 7.883], [4.627, 0.731, 12.956], [0.181, 1.954, 5.661], [3.672, 9.9, 7.965], [7.554, 6.987, 11.825], [10.15, 7.222, 5.684], [4.408, 3.952, 9.579], [7.643, 7.976, 5.762], [10.324, 6.081, 9.277], [6.54, 6.491, 7.56], [8.519, 3.264, 5.393], [4.513, 10.212, 10.419], [9.728, 5.758, 12.617], [5.299, 6.483, 8.572], [2.772, 0.63, 7.363], [0.587, 4.937, 10.108], [7.775, 10.42, 11.084], [7.267, 3.893, 7.615], [9.726, 9.904, 8.833], [1.434, 3.782, 10.817], [4.418, 3.445, 8.064], [9.18, 8.419, 6.189], [9.658, 9.838, 5.513], [4.358, 3.107, 6.494], [4.987, 6.878, 5.482], [2.139, 1.494, 8.591], [9.213, 7.181, 11.842], [1.559, 10.446, 6.521], [3.023, 8.148, 10.047], [0.732, 6.16, 6.253], [6.57, 6.749, 5.972], [5.341, 8.058, 9.03], [3.713, 6.039, 6.144], [9.44, 8.628, 7.808], [3.912, 6.239, 7.748], [5.346, 3.027, 10.516], [4.131, 9.095, 9.306], [2.374, 6.56, 12.031], [8.556, 4.02, 8.57], [9.779, 0.637, 7.757], [9.554, 8.463, 12.669], [7.06, 2.753, 12.292], [2.232, 6.563, 5.751], [8.621, 0.686, 12.262], [5.212, 5.371, 9.721], [6.682, 9.43, 11.682], [8.107, 3.339, 9.959], [6.344, 7.968, 12.298], [7.074, 5.351, 5.322], [8.817, 5.601, 8.893], [9.215, 5.534, 15.479], [9.993, 3.36, 6.084], [9.998, 7.232, 10.377], [0.646, 2.403, 10.426], [3.708, 4.437, 5.796], [0.587, 10.203, 9.711], [3.584, 1.677, 6.405], [1.351, 6.235, 14.649], [7.146, 3.866, 5.99], [2.948, 3.878, 10.208], [2.439, 0.882, 11.283], [8.607, 9.709, 9.937], [3.327, 7.732, 11.616], [5.812, 2.971, 5.76], [1.334, 2.001, 18.45], [1.609, 6.307, 23.436], [8.612, 6.307, 23.428], [5.112, 10.188, 21.958], [6.861, 2.353, 23.058], [8.611, 10.19, 21.96], [6.861, 3.823, 21.666], [10.364, 6.352, 21.473], [10.36, 2.352, 23.065], [6.868, 5.014, 14.021], [5.052, 9.616, 17.854], [6.425, 8.103, 18.247], [1.666, 9.08, 17.676], [6.863, 6.351, 21.473], [10.362, 3.824, 21.674], [5.141, 4.127, 17.843], [6.137, 8.443, 13.873], [5.128, 5.534, 19.696], [8.36, 9.273, 18.012], [8.612, 4.938, 21.955], [8.607, 3.5, 23.486], [3.378, 5.295, 17.698], [1.612, 4.94, 21.961], [8.477, 3.765, 18.124], [6.89, 5.345, 17.693], [5.32, -0.008, 15.914], [1.865, 3.868, 18.071], [3.183, 1.101, 19.367], [8.726, 10.231, 19.876], [6.596, 2.818, 18.273], [3.358, 1.104, 21.476], [3.36, 9.076, 21.674], [10.264, 0.917, 19.449], [3.724, 2.94, 18.715], [4.832, -0.097, 19.69], [1.609, 10.19, 21.961], [6.863, 1.1, 21.475], [7.018, 6.502, 19.373], [3.358, 6.355, 21.477], [7.085, 1.188, 14.372], [5.111, 4.939, 21.957], [10.359, 4.785, 17.94], [5.113, 6.305, 23.431], [3.22, 0.069, 17.68], [10.36, 9.075, 21.669], [5.112, 3.498, 23.484], [5.287, 3.176, 16.065], [6.862, 9.073, 21.669], [6.699, 1.687, 16.511], [9.249, 2.562, 19.343], [8.544, 5.166, 19.798], [1.611, 1.058, 23.436], [1.686, 5.108, 19.762], [10.471, 6.444, 19.222], [3.361, 2.352, 23.061], [11.162, 7.138, 17.246], [8.61, 8.749, 23.486], [1.608, 8.75, 23.486], [1.605, -0.119, 19.843], [8.807, 7.56, 19.05], [3.227, 6.565, 19.315], [3.36, 7.603, 23.062], [5.112, 8.747, 23.485], [1.612, 3.5, 23.488], [1.529, 7.682, 19.532], [8.612, 1.058, 23.435], [3.652, 8.07, 18.033], [5.11, 1.056, 23.43], [3.361, 3.825, 21.672], [10.361, 1.104, 21.479], [6.862, 7.601, 23.058], [10.36, 7.602, 23.059], [7.059, 6.854, 15.671], [10.885, 1.526, 15.882], [5.076, 3.577, 13.622], [10.428, 8.262, 14.822], [4.926, 7.343, 11.805], [8.454, 8.711, 16.164], [1.533, 3.93, 12.416], [1.444, 9.702, 15.884], [1.159, 5.618, 12.996], [9.176, 2.875, 13.819], [3.17, 9.128, 12.463], [1.38, 3.798, 16.168], [5.694, 10.247, 14.16], [8.644, 4.713, 13.933], [10.275, 10.159, 17.816], [8.56, 2.426, 16.557], [10.966, 5.517, 16.095], [6.909, 0.173, 17.801]]}, "run_times": ["melt and quench of 2 cells with the learned potential PET-MAD, 64 runs (162 atoms): 2,303 to 5,479 s each on 4 vCPUs (AMD EPYC, Intel Xeon).", "r²SCAN relaxation, 128 runs (162 atoms): 106 to 926 s each on 16 vCPUs (AMD EPYC, Intel Xeon).", "HSE06 single point, 4 runs (162 atoms): 407 to 569 s each on 16 vCPUs (AMD EPYC)."]}